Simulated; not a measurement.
{"formula": "LiAgHgI4", "space_group": "I-4", "property": "Bader charges", "method": {"name": "r²SCAN+rVV10, with Bader's analysis of the density", "program": "our DFT code", "known_error": "In our tests on over 100 crystals, our DFT code's and VASP's mean charges of an element differed by 0.01 e in the median, and by about 0.3 e at most, in perchlorates, where our DFT code's match a calculation with all the electrons."}, "notes": ["A Bader charge is not an oxidation state: in a salt it's usually smaller, and in an alloy it also counts how the atoms share the space.", "Our own script averages the atoms' charges, and gives any maximum of the density on a bond between two like atoms of a non-metal or metalloid to those atoms.", "The values leave out spin–orbit coupling.", "The remaining notes are on the crystal's structure and ground state.", "r²SCAN+rVV10 puts Cu's and Ag's filled d levels too high, so such a compound's gap is typically 1 to 2 eV too narrow, and can close.", "With spin–orbit coupling a gap in r²SCAN+rVV10 is usually too narrow, so it needn't be nearer the real one than the gap without."], "structure": {"cell": {"a": 6.282, "c": 12.723}, "sites": [["Li", "2a", 0, 0, 0], ["Ag", "2c", 0, 0.5, 0.25], ["Hg", "2b", 0, 0, 0.5], ["I", "8g", 0.2256, 0.263, 0.8685]], "relaxed_in": "r²SCAN+rVV10", "starting_structure": "a calculated one, made by putting other elements into a structure from the Materials Project or the Crystallography Open Database and relaxing it with the learned potential PET-OMat"}, "values": {"mean_charges_e": {"Li": 0.89, "Ag": 0.33, "Hg": 0.45, "I": -0.42}, "mean_basin_volumes_Å3": {"Li": 4.1, "Ag": 25.4, "Hg": 28.1, "I": 48.3}}, "ground_state": {"method": "r²SCAN+rVV10", "program": "our DFT code", "energy_above_hull_meV_per_atom": 9, "magnetic_order": "none"}, "run_times": {"this_property": ["Our DFT code, r²SCAN+rVV10 single point with Bader charges (7 atoms, 144 k-points): 36 s on 4 vCPUs (Intel Xeon)."]}}